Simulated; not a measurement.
{"formula": "WS8Cl6", "space_group": "P-1", "property": "refractive index and optical absorption", "method": {"name": "r²SCAN+rVV10 by independent particles, moved to HSE06's gap, without excitons, local fields, phonons or spin–orbit coupling", "program": "dft", "known_error": "In our tests on three crystals of molecules or rare-gas atoms the refractive index was 6 to 9% too high, partly because their relaxed cells are denser than the measured ones."}, "notes": ["If p, d or f levels of W form a band edge, spin–orbit coupling mixes them, which can brighten a weak or forbidden transition, though not one that parity forbids.", "The onsets rest on HSE06's gap, which is too narrow in such crystals, and leave out excitons, which lower a real edge and so take back much of that error, or reverse it. In our two tests, that gap lay 0.3 and 0.4 eV above the measured edge of absorption.", "Coordinates of k are in the reciprocal axes of the conventional cell."], "caution": "Some of these results are doubtful; see the notes after them.", "values": {"refractive_index_at_long_wavelengths": 2.48, "electronic_permittivity": 6.17, "refractive_index_at_589_nm": 2.43, "refractive_index_at_589_nm_by_polarisation": {"at 9° from c": 2.31, "perpendicular to the bc plane": 2.42, "along b": 2.58}, "birefringence_at_long_wavelengths": 0.188, "birefringence_at_589_nm": 0.271, "abbe_number": null, "onset_of_direct_absorption_at_1_per_μm_eV": 1.18, "onset_above_band_gap_eV": 0.03, "onset_of_direct_absorption_at_10_per_μm_eV": 1.75, "direct_absorption_at_589_nm_per_μm": 18, "efficiency_of_an_ideal_solar_cell_0.5_μm_thick_by_direct_absorption_percent": 31.7}, "structure": {"cell": {"a": 7.902, "b": 7.916, "c": 12.386, "alpha": 97.28, "beta": 101.25, "gamma": 90.04}, "sites": [["W", "2i", 0.213, 0.2238, 0.3933], ["S", "2i", 0.0572, 0.2429, 0.8334], ["S", "2i", 0.1211, 0.4909, 0.9009], ["S", "2i", 0.2295, 0.0852, 0.9148], ["S", "2i", 0.2623, 0.5982, 0.8031], ["S", "2i", 0.37, 0.8143, 0.1104], ["S", "2i", 0.3771, 0.6162, 0.2042], ["S", "2i", 0.4198, 0.0266, 0.8252], ["S", "2i", 0.4808, 0.41, 0.1256], ["Cl", "2i", 0.065, 0.8668, 0.6114], ["Cl", "2i", 0.1253, 0.5007, 0.3935], ["Cl", "2i", 0.1589, 0.1879, 0.2028], ["Cl", "2i", 0.2609, 0.2574, 0.5827], ["Cl", "2i", 0.3042, 0.9481, 0.3929], ["Cl", "2i", 0.4914, 0.3141, 0.3984]], "relaxed_in": "r²SCAN+rVV10", "starting_structure": "a measured one from the Crystallography Open Database"}, "ground_state": {"method": "r²SCAN+rVV10", "program": "dft", "energy_above_hull_meV_per_atom": 0, "magnetic_order": "none"}, "notes_on_the_results": {"notes": ["Every transition is moved up by 0.49 eV, which makes the least direct gap 1.16 eV, as in HSE06. That is also its band gap, to within 0.02 eV.", "The transition across r²SCAN+rVV10's least direct gap, at the zone-boundary point k = (0.5, 0, −0.5), is weak: its Kane energy 2|p|²/m is 0.02 eV, as a mean over polarisations. That is summed over the 2 transitions within about 0.03 eV of the lowest. The first transition at that point whose mean Kane energy is 1 eV or more lies 2.87 eV higher.", "The polarisations' onsets lie close together: their spread, from where one reaches 1 per μm to where all do, is 0.05 eV.", "Up to 8 eV, the mean ε₂, smoothed by 0.1 eV, has peaks of 4.1 at 2.0 eV, 5.7 at 3.8 eV, 5.7 at 5.8 eV and 3.3 at 7.0 eV.", "Light of 589 nm lies above the direct gap, so the index there is the real part of a complex one, which we haven't tested and which can change fast with the wavelength. The mean index doesn't rise from 656 nm to 486, where it is 2.85 and 2.05, so it has no Abbe number.", "Sunlight (AM1.5G) offers 42.3 mA/cm² above the band gap of 1.15 eV, of which a film 500 nm thick on a mirror, with no reflection at its front, absorbs 40.2. With only the radiative loss of a perfect absorber with that gap, a film's efficiency would be 31.7%.", "Spin–orbit coupling, which is left out, narrows the least direct gap by 0.09 eV, and may move the onsets by as much.", "The remaining notes are on the crystal's structure and ground state.", "In our tests on crystals of molecules, so narrow a gap in r²SCAN+rVV10 was typically 25 to 40% narrower than HSE06's."]}, "run_times": {"this_property": ["HSE06 single point with band energies (30 atoms, 12 k-points, bands at 9 k-points): 52 s on 32 vCPUs (Intel Xeon).", "HSE06 single point (30 atoms, 12 k-points): 29 s on 32 vCPUs (Intel Xeon).", "r²SCAN+rVV10 single point with independent-particle optics (30 atoms, 60 k-points, 30-point k-mesh for the optics, 251 bands, k·p interpolation between the k-points): 69 s on 16 vCPUs (Intel Xeon).", "r²SCAN+rVV10 single point with independent-particle optics (30 atoms, 60 k-points, 1 k-point for the optics, 55 empty bands): 81 s on 16 vCPUs (Intel Xeon).", "Together these used 83 vCPU-minutes."]}}